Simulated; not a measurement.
{"material": "amorphous SiO₂/largely crystalline HfO₂ with an oxide layer of 75% Al and 25% Nb", "family": "dipole layers between amorphous silica and largely crystalline hafnia", "design": {"dopant": "Nb", "codopant": "Al", "share": 75}, "added_cations_1e14_per_cm2": {"Al": 5.44, "Nb": 1.81}, "method": "Learned potentials made this structure. NEP89 quenched the two films, and PET-MAD relaxed them, and then, with every mass set to 25 u, melted the middle of the stack at 5000 K, held it at 3200 K for 4.5 ps, cooled it to 1400 K in 9 ps and then to 100 K, and relaxed it. r²SCAN at 500 eV (PAW, Γ point, dipole correction) then relaxed it for up to 12 steps, towards 0.12 eV/Å. Atoms tagged 0 stayed where the potentials put them, and those tagged 2 moved as one body. The undoped stacks' and crystalline oxides' values were calculated beforehand in the DFT code, with the same PAW files. A threshold shift is the vacuum step of a blank, which is the same stack with a layer of HfO₂, less this stack's.", "check_against_measurements": "This method missed its check: for six elements, differences between mean shifts were 0.32 V off, where 0.25 was allowed and predicting no change gives 0.44. That supports a large change's direction, and not its size. The other quantities are unchecked. Measured with Al alone, in other stacks: +40 mV for each 10¹⁴/cm² (Suarez-Segovia et al., IEEE Electron Device Letters), and +0.12 V for 0.56 nm of its oxide (Zheng et al., IEEE Transactions on Electron Devices, 2022). No measured shift was compared for Nb.", "limits": "There is no silicon channel, gate metal or fixed charge, and the layer was put at the interface by hand. The potentials have no explicit long-range electrostatics. PET-MAD's energies favour large dipoles more than r²SCAN's do, so it probably exaggerates differences between layers. The slab's free faces can set its gap. The melt's height is fixed by an assumed volume for each oxide, which the added thickness mostly repeats.", "note": "This is one small glass. Its step scatters from glass to glass by 0.6 to 1.2 V, depending on the layer, so only the mean of many is a prediction. A state's shares are as the DFT code divides it among the atoms, and another division would give other shares.", "zero_of_the_shifts": "The blank only adds HfO₂ to HfO₂, which should shift nothing, yet its vacuum step lies 0.26 ± 0.05 V from that of the stack with no layer, for an unknown cause. So the zero of these shifts is unsure by about that much, and those from the blank were mostly more negative than the measured ones.", "threshold_shift_of_all_cells_V": {"mean": 0.291, "standard_error": 0.074, "cells": 128, "mean_from_the_stack_with_no_layer": 0.556}, "r2SCAN": {"vacuum_step_hafnia_less_silica_eV": -0.428, "slab_gap_eV": 3.277, "highest_filled_state_shares": {"Si": 0.0, "O": 0.94, "Hf": 0.06, "Al": 0.0, "Nb": 0.0}, "lowest_empty_state_shares": {"Si": 0.01, "O": 0.33, "Hf": 0.03, "Al": 0.01, "Nb": 0.62}, "threshold_shift_V": -1.045, "largest_force_left_eV_per_angstrom": 0.835, "dopants": {"Al": {"effective_coordination_number": 4.04, "oxygen_bond_angstrom": 1.786, "share_of_its_oxygens_on_Si": 0.12, "share_of_its_oxygens_on_Hf": 0.79}, "Nb": {"effective_coordination_number": 4.17, "oxygen_bond_angstrom": 1.88, "share_of_its_oxygens_on_Si": 0.22, "share_of_its_oxygens_on_Hf": 0.56}}, "Si_O_Si_bridges": 44, "oxygens_on_one_Si": 7, "O_O_bonds": 0}, "structure_from_the_learned_potentials": {"cell_angstrom": [10.5, 10.5, 29.0], "elements": "Si Si O O O O O Si O O Si O O O Si O O O Si O O Si Si O O O O Si O O O O Si O Si O Si O Si O O O O O Si O Si Si Si O O Si Si O O O O O O Si O O O O O Si O Si Si O Si O O O O Hf O Hf Hf Hf O O O O O O Hf Hf Hf O O O Hf Hf Hf O O O O O Hf O O O O Hf Hf O O Hf O Hf O O O Hf Hf O O O Hf Hf O O Hf O Hf Hf O Hf O Hf O O O O O O O O O O O O O Al Al O Nb O O O Al O O Al O O O Al Al O Nb O O O", "tags": "0001110101000000110010010001101100011110110111111000000001011011000101102221221221121121121221121121222211112222121212121211112221221111111122221111111111111111111111", "positions_angstrom": [[7.484, 8.54, 6.293], [7.099, 0.85, 6.282], [1.597, 6.34, 5.951], [4.288, 10.484, 11.525], [4.398, 5.417, 11.759], [4.866, 2.019, 9.934], [4.735, 9.194, 8.96], [2.673, 10.443, 11.143], [6.748, 2.186, 5.415], [9.102, 0.235, 11.611], [2.865, 2.581, 6.418], [6.34, 3.605, 7.526], [8.898, 7.745, 6.34], [1.711, 3.65, 5.981], [1.023, 4.974, 6.592], [5.766, 0.5, 7.181], [3.154, 3.246, 12.777], [8.451, 7.988, 13.659], [5.43, 6.338, 6.057], [4.28, 2.982, 5.778], [8.261, 2.821, 10.812], [6.027, 9.98, 8.432], [9.657, 0.68, 8.112], [8.251, 2.313, 13.572], [5.428, 6.012, 7.672], [2.886, 7.628, 7.908], [1.308, 4.886, 8.194], [3.013, 4.529, 11.834], [1.76, 5.413, 12.468], [9.919, 5.189, 6.401], [6.698, 0.001, 9.938], [9.512, 6.187, 12.032], [6.574, 5.019, 8.309], [10.076, 2.051, 8.906], [5.82, 3.424, 5.985], [0.224, 2.507, 11.495], [5.464, 0.9, 10.941], [6.506, 3.959, 12.356], [0.644, 6.521, 11.994], [6.456, 7.503, 5.627], [2.433, 1.244, 10.195], [9.984, 4.548, 9.862], [7.07, 8.876, 7.841], [0.609, 7.924, 12.809], [5.991, 5.215, 11.488], [6.324, 4.96, 9.901], [8.256, 7.224, 12.198], [7.453, 2.661, 12.226], [8.417, 9.867, 10.498], [3.097, 2.569, 8.017], [2.08, 8.963, 5.822], [1.762, 10.338, 6.652], [2.645, 7.499, 6.303], [8.332, 1.097, 7.302], [2.472, 10.2, 8.096], [7.482, 9.965, 5.481], [10.321, 6.966, 8.351], [2.554, 9.024, 10.324], [4.007, 6.961, 5.614], [0.438, 5.729, 9.258], [1.568, 0.05, 12.27], [2.395, 1.121, 5.897], [9.244, 9.979, 9.125], [2.88, 3.884, 10.317], [0.201, 0.15, 6.981], [9.241, 6.435, 7.23], [7.943, 5.784, 7.921], [9.802, 2.976, 10.269], [3.154, 8.936, 8.83], [1.091, 6.596, 10.435], [3.283, 2.475, 9.61], [5.884, 4.93, 5.329], [5.69, 4.167, 21.655], [5.692, 7.668, 21.648], [8.218, 0.674, 21.849], [0.248, 7.848, 19.474], [8.215, 7.672, 21.846], [4.434, 0.667, 23.232], [5.809, 0.931, 19.541], [9.683, 4.17, 23.244], [2.964, 7.664, 21.839], [6.966, 5.885, 20.036], [4.292, 5.896, 20.189], [0.443, 0.68, 21.65], [9.299, 4.427, 18.464], [9.058, 7.061, 18.808], [4.435, 4.166, 23.237], [8.107, 2.651, 18.015], [4.691, 0.381, 16.183], [5.724, 2.42, 23.612], [1.228, 0.785, 17.609], [0.439, 4.168, 21.661], [9.684, 7.671, 23.233], [8.18, 1.145, 15.196], [0.42, 3.87, 19.48], [3.284, 2.413, 23.666], [1.524, 9.42, 20.08], [6.938, 2.078, 16.349], [0.475, 9.422, 23.595], [7.105, 8.469, 17.532], [1.852, 9.418, 22.128], [0.441, 7.666, 21.65], [2.968, 0.671, 21.841], [3.285, 9.416, 23.653], [1.385, 5.853, 19.826], [0.592, 0.608, 19.429], [5.436, 4.373, 19.449], [6.906, 4.403, 17.869], [8.534, 5.926, 23.665], [9.687, 0.672, 23.235], [5.694, 0.678, 21.653], [1.848, 2.418, 22.14], [1.464, 2.484, 15.048], [5.723, 9.419, 23.599], [9.74, 2.167, 19.345], [7.1, 5.92, 22.137], [4.929, 5.657, 16.221], [8.215, 4.171, 21.858], [3.828, 4.497, 18.014], [3.285, 5.92, 23.663], [5.606, 7.643, 19.531], [7.102, 9.422, 22.136], [1.789, 2.37, 19.983], [8.932, 9.53, 15.601], [7.18, 8.443, 15.564], [9.657, 9.596, 19.124], [4.432, 7.665, 23.227], [1.847, 5.915, 22.14], [8.536, 9.421, 23.664], [3.05, 6.398, 18.621], [0.474, 5.922, 23.611], [7.1, 2.422, 22.142], [6.784, 9.36, 20.013], [10.183, 0.405, 13.966], [5.452, 6.363, 18.017], [3.837, 8.166, 19.076], [6.922, 2.685, 19.911], [1.398, 3.46, 17.728], [9.489, 2.07, 16.478], [4.45, 2.487, 19.347], [8.536, 2.42, 23.671], [5.723, 5.919, 23.604], [0.476, 2.417, 23.614], [2.964, 4.167, 21.855], [7.557, 0.705, 18.439], [0.08, 0.99, 12.318], [2.349, 8.233, 16.453], [6.447, 10.21, 15.17], [3.283, 2.703, 14.627], [6.432, 1.389, 12.078], [0.958, 8.491, 15.395], [6.124, 6.815, 15.204], [7.983, 9.514, 18.65], [8.189, 8.361, 10.992], [3.591, 2.064, 16.658], [3.1, 2.839, 18.182], [4.362, 4.176, 15.067], [3.238, 6.671, 16.46], [6.831, 6.494, 12.036], [8.062, 5.645, 18.654], [0.769, 2.148, 16.612], [4.234, 1.201, 14.318], [10.254, 9.034, 14.201], [3.492, 9.42, 16.008], [4.908, 0.057, 18.12], [1.468, 7.702, 17.924]]}, "structure_after_r2SCAN": {"cell_angstrom": [10.5, 10.5, 29.0], "elements": "Si Si O O O O O Si O O Si O O O Si O O O Si O O Si Si O O O O Si O O O O Si O Si O Si O Si O O O O O Si O Si Si Si O O Si Si O O O O O O Si O O O O O Si O Si Si O Si O O O O Hf O Hf Hf Hf O O O O O O Hf Hf Hf O O O Hf Hf Hf O O O O O Hf O O O O Hf Hf O O Hf O Hf O O O Hf Hf O O O Hf Hf O O Hf O Hf Hf O Hf O Hf O O O O O O O O O O O O O Al Al O Nb O O O Al O O Al O O O Al Al O Nb O O O", "tags": "0001110101000000110010010001101100011110110111111000000001011011000101102221221221121121121221121121222211112222121212121211112221221111111122221111111111111111111111", "positions_angstrom": [[7.484, 8.54, 6.293], [7.099, 0.85, 6.282], [1.597, 6.34, 5.951], [4.317, 10.514, 11.588], [4.503, 5.506, 11.702], [4.917, 1.905, 9.858], [4.735, 9.194, 8.96], [2.712, 10.422, 11.178], [6.748, 2.186, 5.415], [9.109, 0.224, 11.584], [2.865, 2.581, 6.418], [6.34, 3.605, 7.526], [8.898, 7.745, 6.34], [1.711, 3.65, 5.981], [1.023, 4.974, 6.592], [5.766, 0.5, 7.181], [3.556, 3.23, 12.695], [8.743, 8.17, 13.486], [5.43, 6.338, 6.057], [4.28, 2.982, 5.778], [8.29, 2.852, 10.687], [6.027, 9.98, 8.432], [9.657, 0.68, 8.112], [8.467, 2.49, 13.386], [5.428, 6.012, 7.672], [2.886, 7.628, 7.908], [1.308, 4.886, 8.194], [3.214, 4.488, 11.792], [1.889, 5.25, 12.395], [9.919, 5.189, 6.401], [6.736, -0.059, 9.931], [9.679, 6.219, 12.022], [6.574, 5.019, 8.309], [10.076, 2.051, 8.906], [5.82, 3.424, 5.985], [0.246, 2.443, 11.49], [5.521, 0.862, 10.942], [6.546, 3.96, 12.297], [0.822, 6.425, 11.998], [6.456, 7.503, 5.627], [2.465, 1.233, 10.243], [10.058, 4.552, 9.901], [7.07, 8.876, 7.841], [1.0, 7.716, 12.933], [6.101, 5.279, 11.483], [6.387, 5.001, 9.897], [8.426, 7.273, 12.186], [7.527, 2.708, 12.11], [8.467, 9.823, 10.476], [3.097, 2.569, 8.017], [2.08, 8.963, 5.822], [1.762, 10.338, 6.652], [2.645, 7.499, 6.303], [8.332, 1.097, 7.302], [2.472, 10.2, 8.096], [7.482, 9.965, 5.481], [10.321, 6.966, 8.351], [2.592, 9.023, 10.338], [4.007, 6.961, 5.614], [0.474, 5.745, 9.271], [1.556, -0.053, 12.294], [2.395, 1.121, 5.897], [9.274, 9.96, 9.093], [3.023, 3.855, 10.284], [0.201, 0.15, 6.981], [9.241, 6.435, 7.23], [7.943, 5.784, 7.921], [9.862, 2.973, 10.26], [3.154, 8.936, 8.83], [1.206, 6.586, 10.42], [3.346, 2.429, 9.601], [5.884, 4.93, 5.329], [6.543, 4.425, 21.47], [6.545, 7.926, 21.464], [9.07, 0.932, 21.664], [1.144, 8.078, 19.252], [9.067, 7.93, 21.661], [5.286, 0.925, 23.048], [6.653, 1.161, 19.379], [10.536, 4.428, 23.06], [3.816, 7.922, 21.655], [7.767, 6.155, 19.84], [5.046, 6.111, 20.065], [1.296, 0.938, 21.466], [10.069, 4.658, 18.264], [9.964, 7.251, 18.655], [5.288, 4.423, 23.053], [8.873, 2.936, 17.917], [5.578, 0.647, 16.127], [6.576, 2.677, 23.427], [1.825, 0.953, 17.416], [1.292, 4.426, 21.476], [10.536, 7.928, 23.048], [8.689, 1.543, 15.099], [1.212, 4.138, 19.269], [4.137, 2.671, 23.482], [2.365, 9.685, 19.882], [7.413, 2.366, 16.313], [1.328, 9.68, 23.41], [7.88, 8.544, 17.529], [2.704, 9.676, 21.943], [1.294, 7.924, 21.466], [3.82, 0.928, 21.657], [4.137, 9.673, 23.468], [2.197, 6.106, 19.604], [1.323, 0.816, 19.264], [6.199, 4.633, 19.331], [7.666, 4.704, 17.664], [9.386, 6.183, 23.481], [10.54, 0.929, 23.051], [6.547, 0.936, 21.468], [2.7, 2.676, 21.956], [2.115, 2.493, 14.904], [6.576, 9.676, 23.415], [10.534, 2.437, 19.204], [7.952, 6.178, 21.953], [5.724, 5.655, 16.137], [9.068, 4.429, 21.673], [4.592, 4.654, 17.876], [4.138, 6.178, 23.479], [6.427, 7.909, 19.346], [7.955, 9.68, 21.952], [2.636, 2.647, 19.734], [9.935, 8.778, 15.681], [7.942, 8.453, 15.472], [10.447, 9.796, 19.028], [5.285, 7.923, 23.043], [2.7, 6.173, 21.955], [9.389, 9.679, 23.479], [3.889, 6.654, 18.424], [1.327, 6.18, 23.427], [7.952, 2.679, 21.958], [7.619, 9.645, 19.854], [10.285, 0.4, 14.028], [6.118, 6.557, 17.899], [4.644, 8.411, 18.934], [7.775, 2.916, 19.734], [2.115, 3.668, 17.511], [10.12, 2.39, 16.281], [5.294, 2.711, 19.214], [9.388, 2.678, 23.487], [6.576, 6.177, 23.42], [1.328, 2.675, 23.43], [3.817, 4.424, 21.67], [8.399, 0.898, 18.162], [0.051, 0.939, 12.343], [3.336, 8.445, 16.209], [7.43, 10.389, 15.246], [3.941, 2.8, 14.566], [6.554, 1.405, 11.986], [2.118, 9.039, 15.023], [6.901, 6.84, 15.145], [8.797, 9.716, 18.487], [8.248, 8.304, 10.889], [4.269, 2.194, 16.583], [3.847, 3.008, 18.12], [4.903, 4.348, 14.914], [4.103, 6.82, 16.26], [7.006, 6.482, 12.089], [8.879, 5.92, 18.481], [1.413, 2.347, 16.47], [5.042, 1.396, 14.257], [11.005, 9.064, 14.214], [4.661, 9.481, 15.859], [5.682, 0.256, 18.055], [2.339, 7.985, 17.651]]}, "run_times": ["melt and quench of 2 cells with the learned potential PET-MAD, 64 runs (166 atoms): 2,433 to 7,485 s each on 4 vCPUs (AMD EPYC, Intel Xeon).", "r²SCAN relaxation, 128 runs (166 atoms): 93 to 1,123 s each on 16 vCPUs (AMD EPYC, Intel Xeon).", "HSE06 single point, 4 runs (166 atoms): 483 to 681 s each on 16 vCPUs (AMD EPYC)."]}